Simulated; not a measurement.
{"formula": "Sm2GeB2O8", "space_group": "Pbcn", "property": "electric field gradients and quadrupole couplings", "method": {"name": "r²SCAN", "program": "our DFT code", "known_error": "In our tests on 74 crystals, 83 quadrupole couplings of various elements lay typically 10% from the measured ones, and within 25% four times in five, though small ones can be far off."}, "notes": ["The gradients are for atoms at rest. Vzz is the tensor's principal value of largest size. A coupling is the size of eQVzz/h, for the isotope's tabulated quadrupole moment Q (Stone, IAEA, INDC(NDS)-0833, 2021). A site's number counts its element's sites in the structure's order.", "Any hyperfine field from the 4f moments of Sm is left out.", "The remaining notes are on the crystal's structure and ground state.", "Sm is calculated as trivalent, with its 4f electrons held in the core, so their moment and levels are left out. Its PAW file is pslibrary's, regenerated with an added f projector that was set by agreement with VASP.", "Sm's empty 4f level may really lie below the conduction band, and narrow the gap.", "The gap in r²SCAN is usually too narrow, unless a real 4f level lies inside it."], "caution": "Some of these results are doubtful; see the notes after them.", "values": {"sites": {"Sm": {"Vzz_1e21_V_per_m2": null}, "Ge": {"Vzz_1e21_V_per_m2": -6.07, "asymmetry": 0.32, "isotope": "73Ge", "quadrupole_coupling_size_MHz": 28.8, "highest_NQR_line_MHz": 4.75}, "B": {"Vzz_1e21_V_per_m2": -0.61, "asymmetry": 0.32, "Vzz_axis": "towards a neighbouring O", "isotope": "11B", "quadrupole_coupling_size_MHz": 0.601, "highest_NQR_line_MHz": 0.306}, "O1": {"Vzz_1e21_V_per_m2": 8.72, "asymmetry": 0.24, "isotope": "17O", "quadrupole_coupling_size_MHz": 5.4, "highest_NQR_line_MHz": 1.6}, "O2": {"Vzz_1e21_V_per_m2": 9.52, "asymmetry": 0.86, "isotope": "17O", "quadrupole_coupling_size_MHz": 5.9, "highest_NQR_line_MHz": 1.59}, "O3": {"Vzz_1e21_V_per_m2": 6.14, "asymmetry": 0.19, "isotope": "17O", "quadrupole_coupling_size_MHz": 3.8, "highest_NQR_line_MHz": 1.13}, "O4": {"Vzz_1e21_V_per_m2": 7.72, "asymmetry": 0.65, "isotope": "17O", "quadrupole_coupling_size_MHz": 4.78, "highest_NQR_line_MHz": 1.34}}}, "structure": {"cell": {"a": 13.606, "b": 4.442, "c": 9.38}, "sites": [["Sm", "8d", 0.1404, 0.0422, 0.0259], ["Ge", "4c", 0, 0.5745, 0.25], ["B", "8d", 0.2002, 0.4682, 0.2964], ["O", "8d", 0.0045, 0.205, 0.9012], ["O", "8d", 0.1065, 0.3447, 0.2332], ["O", "8d", 0.1922, 0.4618, 0.4489], ["O", "8d", 0.2171, 0.2211, 0.7406]], "relaxed_in": "r²SCAN", "starting_structure": "a measured one from the Crystallography Open Database"}, "ground_state": {"method": "r²SCAN", "program": "our DFT code", "energy_above_hull_meV_per_atom": 0, "magnetic_order_without_4f_moments": "none"}, "notes_on_the_results": {"notes": ["In 10²¹ V/m², Vzz comes out as +20.0 (asymmetry 0.47) at Sm. That isn't given as a value, since the 4f electrons are frozen as a round shell, which leaves out their own gradient.", "By Löwdin's projections, B's p orbital along the axis of Vzz holds 0.62 electrons, and the two across it 0.59 each on average. These counts move charge from anions to cations, so they compare only between sites with like neighbours, and to about 0.03 electron. In our tests an imbalance of under 0.2 electron followed the gradient poorly.", "Where the asymmetry is near 1, Vzz's sign and axis say little."]}, "run_times": {"this_property": ["Our DFT code, r²SCAN single point with electric field gradients (52 atoms, 72 k-points): 21 s on 16 vCPUs (AMD EPYC).", "Our DFT code, r²SCAN single point (52 atoms, 72 k-points): 32 s on 16 vCPUs (AMD EPYC).", "Together these used 14 vCPU-minutes."]}}